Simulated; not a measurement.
{"formula": "CaAgAs", "space_group": "Pnma", "property": "phonon spectrum", "method": {"name": "harmonic phonons by finite displacements in r²SCAN", "program": "The DFT code for the forces and phonopy 4.13 for the interpolation, with our own scripts for the force constants and sums", "known_error": "In our tests of r²SCAN on insulators without moments, the highest optical frequency at Γ, without any longitudinal shift, was typically 1.3% from the measured one (91 crystals) and the entropy at 298 K 1.2% (62), with nine in ten within about 6 and 4%, but one soft polar mode was 30% too low."}, "notes": ["The force constants are from frozen waves at 8 distinct wavevectors, on a superlattice that is at least 8 Å across.", "On a superlattice under 10 Å across the displacements may be off by 5% or more, since it has few of the long waves on which they rest.", "The sums over the modes are given whether or not the crystal survives to each temperature, and leave out anharmonicity and thermal expansion.", "An instability between the calculated wavevectors could be missed, as could a weak one to a uniform strain.", "The Debye temperature is that of a Debye spectrum with the same mean frequency, and can lie far from the usual one, which rests on the sound waves.", "The dispersion's lines are in the reciprocal axes of the conventional cell, and run from Γ up to the wave that doubles the primitive cell. A point with * is interpolated, which is least sure for the lowest branches, and can make a real mode imaginary. On a superlattice under 10 Å across, a low mode with * can be off by half or more, as one was in our test of HfVGe. Without the LO–TO splitting, its longitudinal modes may be too low at ζ = 0, and any interpolated point is less sure.", "Wavevectors q are in the reciprocal axes of the conventional cell."], "caution": "Some of these results are doubtful; see the notes after them.", "values": {"has_imaginary_modes": false, "highest_frequency_cm-1": 237, "optical_frequencies_at_gamma_cm-1": [60, 60, 63, 69, 72, 72, 74, 78, 94, 97, 106, 115, 117, 124, 133, 135, 148, 150, 151, 153, 158, 162, 167, 176, 179, 182, 185, 192, 195, 199, 211, 223, 231], "frequencies_at_zone_boundary_cm-1": {"q = (0, 0, 1/2)": [42, 42, 46, 46, 70, 70, 74, 74, 79, 79, 85, 85, 97, 97, 108, 108, 125, 125, 144, 144, 149, 149, 158, 158, 161, 161, 177, 177, 189, 189, 201, 201, 211, 211, 223, 223], "q = (1/2, 0, 0)": [48, 48, 51, 51, 60, 60, 68, 68, 71, 71, 91, 91, 108, 108, 122, 122, 124, 124, 125, 125, 139, 139, 165, 165, 173, 173, 181, 181, 185, 185, 188, 188, 210, 210, 232, 232], "q = (1/2, 0, 1/2)": [54, 54, 56, 56, 66, 66, 68, 68, 82, 82, 82, 82, 110, 110, 121, 121, 124, 124, 126, 126, 150, 150, 150, 150, 178, 178, 181, 181, 184, 184, 186, 186, 216, 216, 217, 217], "q = (1/2, 1/2, 0)": [57, 57, 57, 57, 70, 70, 70, 70, 83, 83, 83, 83, 124, 124, 124, 124, 142, 142, 142, 142, 155, 155, 155, 155, 183, 183, 183, 183, 189, 189, 189, 189, 208, 208, 208, 208], "q = (1/2, 1/2, 1/2)": [57, 57, 57, 57, 70, 70, 70, 70, 86, 86, 86, 86, 125, 125, 125, 125, 139, 139, 139, 139, 153, 153, 153, 153, 178, 178, 178, 178, 194, 194, 194, 194, 208, 208, 208, 208], "q = (0, 1/2, 1/2)": [58, 58, 60, 60, 71, 71, 71, 71, 84, 84, 90, 90, 117, 117, 124, 124, 133, 133, 139, 139, 148, 148, 155, 155, 176, 176, 182, 182, 188, 188, 203, 203, 208, 208, 220, 220], "q = (0, 1/2, 0)": [59, 59, 60, 60, 69, 69, 72, 72, 84, 84, 86, 86, 118, 118, 126, 126, 142, 142, 142, 142, 149, 149, 155, 155, 176, 176, 180, 180, 188, 188, 203, 203, 208, 208, 213, 213]}, "dispersion_cm-1": {"(ζ, 0, 0)": {"ζ = 0": [0, 0, 0, 60, 60, 63, 69, 72, 72, 74, 78, 94, 97, 106, 115, 117, 124, 133, 135, 148, 150, 151, 153, 158, 162, 167, 176, 179, 182, 185, 192, 195, 199, 211, 223, 231], "ζ = 1/4*": [27, 28, 47, 60, 60, 60, 70, 70, 72, 72, 78, 94, 98, 111, 115, 119, 119, 131, 134, 137, 142, 151, 159, 161, 165, 174, 177, 179, 183, 185, 192, 196, 197, 217, 218, 237], "ζ = 1/2": [48, 48, 51, 51, 60, 60, 68, 68, 71, 71, 91, 91, 108, 108, 122, 122, 124, 124, 125, 125, 139, 139, 165, 165, 173, 173, 181, 181, 185, 185, 188, 188, 210, 210, 232, 232]}, "(0, ζ, 0)": {"ζ = 0": [0, 0, 0, 60, 60, 63, 69, 72, 72, 74, 78, 94, 97, 106, 115, 117, 124, 133, 135, 148, 150, 151, 153, 158, 162, 167, 176, 179, 182, 185, 192, 195, 199, 211, 223, 231], "ζ = 1/4*": [42, 48, 61, 61, 64, 67, 69, 72, 75, 78, 79, 92, 105, 122, 122, 126, 132, 132, 132, 140, 146, 152, 154, 167, 168, 171, 172, 177, 191, 194, 197, 198, 199, 210, 214, 219], "ζ = 1/2": [59, 59, 60, 60, 69, 69, 72, 72, 84, 84, 86, 86, 118, 118, 126, 126, 142, 142, 142, 142, 149, 149, 155, 155, 176, 176, 180, 180, 188, 188, 203, 203, 208, 208, 213, 213]}, "(0, 0, ζ)": {"ζ = 0": [0, 0, 0, 60, 60, 63, 69, 72, 72, 74, 78, 94, 97, 106, 115, 117, 124, 133, 135, 148, 150, 151, 153, 158, 162, 167, 176, 179, 182, 185, 192, 195, 199, 211, 223, 231], "ζ = 1/4*": [23, 26, 42, 56, 57, 69, 69, 73, 74, 77, 80, 93, 98, 107, 108, 113, 121, 137, 139, 140, 147, 154, 156, 159, 161, 165, 176, 178, 184, 194, 194, 194, 202, 212, 226, 226], "ζ = 1/2": [42, 42, 46, 46, 70, 70, 74, 74, 79, 79, 85, 85, 97, 97, 108, 108, 125, 125, 144, 144, 149, 149, 158, 158, 161, 161, 177, 177, 189, 189, 201, 201, 211, 211, 223, 223]}}, "density_of_states": {"bin_width_cm-1": 20, "percent_of_modes": [0, 1, 8, 16, 9, 6, 13, 12, 10, 13, 10, 2]}, "mean_frequency_cm-1": 132, "mean_frequency_by_element_cm-1": {"Ca": 174, "Ag": 80, "As": 143}, "debye_temperature_of_the_mean_frequency_K": 254, "widest_gap_cm-1": 0, "zero_point_energy_meV_per_atom": 24.6, "vibrational_free_energy_meV_per_atom": {"50 K": 24, "100 K": 18, "200 K": -5, "298 K": -41, "600 K": -193, "1000 K": -454}, "vibrational_entropy_J_per_K_mol_atoms": {"50 K": 5.3, "100 K": 15.1, "200 K": 29.7, "298 K": 39.1, "600 K": 56.2, "1000 K": 68.8}, "isochoric_heat_capacity_J_per_K_mol_atoms": {"50 K": 9.8, "100 K": 18.3, "200 K": 22.9, "298 K": 24.0, "600 K": 24.7, "1000 K": 24.9}, "isochoric_specific_heat_at_298_K_J_per_g_K": 0.323, "mean_on_site_force_constant_N_per_m": {"Ca": 75, "Ag": 47, "As": 97}, "rms_displacement_along_one_axis_at_298_K_Å": {"Ca": 0.095, "Ag": 0.12, "As": 0.088}, "rms_displacement_along_one_axis_at_0_K_Å": {"Ca": 0.051, "Ag": 0.047, "As": 0.042}, "rms_displacement_by_axis_at_298_K_Å": {"Ca": {"a": 0.094, "b": 0.097, "c": 0.094}, "Ag": {"a": 0.135, "b": 0.118, "c": 0.106}, "As": {"a": 0.089, "b": 0.086, "c": 0.09}}}, "measured": ["Measured on CaAgAs (P-62m): Debye temperature 278 K (single crystal, calorimetric, low-temperature Cp/T fit with T^3 and T^5 terms)."], "structure": {"cell": {"a": 7.294, "b": 4.285, "c": 8.241}, "sites": [["Ca", "4c", 0.0339, 0.25, 0.1838], ["Ag", "4c", 0.1341, 0.25, 0.558], ["As", "4c", 0.2496, 0.25, 0.8752]], "relaxed_in": "r²SCAN", "starting_structure": "a calculated one from the Open Quantum Materials Database"}, "ground_state": {"method": "r²SCAN", "program": "dft", "energy_above_hull_meV_per_atom": 14, "magnetic_order": "none"}, "notes_on_the_results": {"notes": ["With so small a gap the electrons are smeared by 0.15 eV, as a metal's are, which can put some of them across it.", "The band gap in r²SCAN is too small for Born charges, so the LO–TO splitting is left out near Γ, and the top of each band of modes may be too low. So may the highest frequency, and any gap between the bands may be too wide or not be real.", "The zone's boundary is listed only where a wave doubles the cell. The softest mode there has 71% of its kinetic energy on Ag, 18% on As and 11% on Ca, and moves the atoms mostly along a. Ag moves furthest.", "The spectrum has no gap wider than 6 cm⁻¹.", "The remaining notes are on the crystal's structure and ground state.", "The crystal lies 14 meV per atom above another structure of this formula, a measured one (COD 7209305) in space group P-62m.", "In r²SCAN, a gap as narrow as this crystal's is often half the real one, or less."]}, "run_times": {"this_property": ["r²SCAN single point (12 atoms, 256 k-points): 62 s on 4 vCPUs (Intel Xeon).", "r²SCAN single point, 50 runs: from 31 s (12 atoms, 256 k-points) to 4.6 min (24 atoms, 128 k-points) on 16 vCPUs, summing to 95 min.", "phonopy, phonon spectrum and thermal properties from given force constants (12 atoms): 2 s on 4 vCPUs (AMD EPYC).", "phonopy, phonon density of states from given force constants (12 atoms): 1 s on 4 vCPUs (AMD EPYC).", "phonopy, phonon dispersion from given force constants (12 atoms): 2 s on 4 vCPUs (AMD EPYC).", "Together these used 25 vCPU-hours."]}}